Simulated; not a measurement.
{"formula": "VCoAs", "space_group": "P-62m", "property": "relaxed structure and formation energy", "method": {"name": "r²SCAN", "program": "dft", "known_error": "On magnetic metals in our tests, it missed measured formation enthalpies by 0.08 eV per atom and volumes by 2% on average. Its competing phases and elements may have used any of our builds. Put on one zero, their energies agreed within 0.13 meV per atom in nine of ten, but about one magnetic run in fifty ended in another state."}, "notes": ["A learned potential took the relaxation's first steps, and DFT finished it. No distortion of lower symmetry was looked for, except any that an order of spins or orbitals brings, so the crystal may be unstable against one.", "The hull is built from a list of measured and predicted phases of these elements, in the same method. Most of those were relaxed by a learned potential and then loosely by DFT, which in a few left the potential's cell as it was.", "In our tests the cohesive energies of 22 transition metals missed by 0.4 eV per atom on average, and a compound carries its elements' errors in proportion.", "The states at the Fermi level are averaged over about 0.1 eV.", "A label such as As1 counts that element's sites, in the structure's order.", "The formation energy is relative to bcc V, ferromagnetic fcc Co (lower in r²SCAN than its usual form) and black As (not its usual form).", "r²SCAN puts the magnetic metals Cr, Fe and Co too low in energy beside many of their compounds, so one that has been made can seem unstable, most of all where that element is among its competing phases. In our tests, the formation energies of CoSb, Co₂P, Zr₂Co, HfCo₂, FeGe, FeSi and Cr₃Si lay about 0.1 to 0.2 eV per atom above measured ones, but those of Pt's alloys with Cr or Fe (CrPt₃, FePt, FePt₃ and Fe₃Pt) lay about as far below.", "r²SCAN can give a metal moments that are too large, or that the real one lacks, and can choose the wrong order.", "r²SCAN's large moments on V made several metals' volumes over 5% too large in our tests."], "caution": "Some of these results are doubtful; see the notes after them.", "values": {"formation_energy_eV_per_atom": -0.416, "energy_above_hull_meV_per_atom": 28, "cohesive_energy_eV_per_atom": 4.51, "band_gap_eV": 0.0, "states_at_fermi_level_per_eV_per_atom": 0.55, "unenhanced_sommerfeld_coefficient_mJ_per_K2_per_mol_of_atoms": 1.29, "density_g_per_cm3": 7.88, "volume_Å3_per_atom": 12.97, "magnetic_order": "antiferromagnetic", "kind_of_order_is_decided_in_this_method": true, "net_moment_μB_per_formula_unit": 0.0, "dimensions_of_bonding": 3, "is_polar": false, "nearest_neighbours_Å": {"Co–As": 2.32, "V–As": 2.5}, "neighbours": {"V": "5 As (1 at 2.50 and 4 at 2.60 Å), 6 Co (2 at 2.76 and 4 at 2.86 Å) and 4 V at 3.13 Å", "Co": "4 As (2 at 2.32 and 2 at 2.38 Å), 2 Co at 2.56 Å and 6 V (2 at 2.76 and 4 at 2.86 Å) [CoAs₄ tetrahedron, angles 97 to 114°]", "As1": "6 Co at 2.38 Å and 3 V at 2.50 Å", "As2": "3 Co at 2.32 Å and 6 V at 2.60 Å [AsCo₃V₆ tricapped trigonal prism]"}, "lowest_mixture_of_other_formulas": [{"formula": "V4Co5As5", "space_group": "I-4", "share_of_atoms": 0.583, "formation_energy_eV_per_atom": -0.444, "structure_is_from": "OQMD"}, {"formula": "V4As3", "space_group": "C2/m", "share_of_atoms": 0.292, "formation_energy_eV_per_atom": -0.629, "structure_is_from": "the Materials Project"}, {"formula": "Co", "share_of_atoms": 0.125}], "energy_above_that_mixture_meV_per_atom": 26}, "structure": {"cell": {"a": 6.016, "c": 3.726}, "sites": [["V", "3f", 0.4155, 0, 0], ["Co", "3g", 0.7545, 0, 0.5], ["As", "1a", 0, 0, 0], ["As", "2d", "1/3", "2/3", 0.5]], "relaxed_in": "r²SCAN", "before_relaxation": {"source": "a calculated one from the Alexandria database", "space_group": "P-62m", "cell": {"a": 6.015, "c": 3.717}, "sites": [["V", "3f", 0.4172, 0, 0], ["Co", "3g", 0.7509, 0, 0.5], ["As", "1a", 0, 0, 0], ["As", "2d", "1/3", "2/3", 0.5]]}}, "notes_on_the_results": {"notes": ["Through its 5 As, V shares edges with 6 V and 6 Co, and corners with 10 V (V–As–V 120 to 139°) and 6 Co. Through its 4 As, Co shares edges with 6 V and 2 Co, and corners with 6 V and 10 Co (Co–As–Co 103 to 144°).", "The crystal lies 28 meV per atom above another structure of this formula, one from the Materials Project in space group Pnma. That structure has a formation energy of −0.444 eV per atom and 12.9 Å³ per atom, and is listed with 12 atoms in its primitive cell. On its own mesh of k-points, that structure's gap is 0.2 eV in r²SCAN (a full calculation may find another magnetic order, and a gap that differs by about 1 eV).", "The relaxed crystal is itself among the listed phases, one built by analogy with a form of VFeAs.", "A non-collinear magnetic order, of which none was calculated, is likely to be lower.", "In its magnetic order, a distortion strains the crystal by up to 0.3% and shifts atoms by up to 0.06 Å, which is averaged out in the structure that is given."]}, "run_times": {"relaxation_and_ground_state": ["The learned potential PET-OMat, first guess at the structure, which DFT may not use (9 atoms): 9 s on 4 vCPUs (AMD EPYC).", "r²SCAN single point, 11 runs (9 atoms): from 14 s (96 k-points, spin-polarised) to 60 s (360 k-points, spin-polarised, light settings) on 4 vCPUs (Intel Xeon), summing to 7.7 min.", "r²SCAN single point, 11 runs (spin-polarised): from 12 s (18 atoms, 180 k-points, light settings) to 70 s (18 atoms, 650 k-points) on 16 vCPUs, summing to 5.6 min.", "r²SCAN relaxation, 5 runs (spin-polarised): from 22 s (9 atoms, 490 k-points, 5 steps) to 78 s (18 atoms, 160 k-points, 7 steps) on 16 vCPUs, summing to 3.6 min.", "r²SCAN single point with band energies (18 atoms, 650 k-points, bands at 195 k-points, spin-polarised): 1.8 min on 16 vCPUs (Intel Xeon).", "Together these used 3.5 vCPU-hours."]}}